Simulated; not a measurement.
{"formula": "BiZnF5", "space_group": "C2/c", "property": "refractive index and optical absorption", "method": {"name": "r²SCAN by independent particles, moved to HSE06's gap, without excitons, local fields, phonons or spin–orbit coupling", "program": "dft", "known_error": "In our tests on 54 crystals with direct gaps over 1.2 eV, it missed the refractive index measured below the gap by 3% on average, while Abbe numbers were about a quarter too high, and absorption near the edge was often only half the measured."}, "notes": ["If p, d or f levels of Bi form a band edge, spin–orbit coupling mixes them, which can brighten a weak or forbidden transition, though not one that parity forbids, and can shrink the spread between polarisations.", "The onsets share the error of HSE06's gap. In our tests on 56 compounds of Tl, Pb or Bi, HSE06 without spin–orbit coupling missed the measured gap by 0.5 eV on average, and was usually too wide.", "Coordinates of k are in the reciprocal axes of the conventional cell.", "The remaining notes are on the crystal's structure and ground state.", "Without spin–orbit coupling, the gap in r²SCAN of a compound of Pb, Bi or Po can be far wider than the real one, as it is in PbTe and Bi₂Te₃.", "With spin–orbit coupling a gap in r²SCAN is usually too narrow, so it needn't be nearer the real one than the gap without."], "caution": "Some of these results are doubtful; see the notes after them.", "structure": {"cell": {"a": 9.16, "b": 6.74, "c": 7.724, "beta": 114.88}, "sites": [["Bi", "4e", 0, 0.4465, 0.25], ["Zn", "4a", 0, 0, 0], ["F", "4e", 0, 0.0918, 0.25], ["F", "8f", 0.0033, 0.3071, 0.9582], ["F", "8f", 0.2357, 0.0091, 0.6194]], "relaxed_in": "r²SCAN", "starting_structure": "a calculated one from the Alexandria database"}, "values": {"refractive_index_at_long_wavelengths": 1.62, "electronic_permittivity": 2.62, "refractive_index_at_589_nm": 1.64, "refractive_index_at_589_nm_by_polarisation": {"along c": 1.63, "along b": 1.63, "perpendicular to the bc plane": 1.66}, "birefringence_at_long_wavelengths": 0.026, "birefringence_at_589_nm": 0.029, "abbe_number": 43, "onset_of_direct_absorption_at_1_per_μm_eV": 6.36, "onset_above_band_gap_eV": 0.72, "onset_of_direct_absorption_at_10_per_μm_eV": 6.54, "direct_absorption_at_589_nm_per_μm": 0, "efficiency_of_an_ideal_solar_cell_0.5_μm_thick_by_direct_absorption_percent": 0.0}, "ground_state": {"method": "r²SCAN", "program": "dft", "energy_above_hull_meV_per_atom": 61, "magnetic_order": "none"}, "notes_on_the_results": {"notes": ["Every transition is moved up by 1.17 eV, which makes the least direct gap 5.64 eV, as in HSE06. That is also its band gap.", "The transition across r²SCAN's least direct gap, at the zone-boundary point k = (0.5, 0.5, 0), is forbidden or nearly so: its Kane energy 2|p|²/m is under 0.01 eV. The first transition at that point whose mean Kane energy is 1 eV or more lies 1.24 eV higher.", "Direct absorption that is under 1 per μm, but can still matter in a thick piece, begins at the least direct gap of 5.64 eV.", "Some polarisation reaches 1 per μm at 6.17 eV, and at 6.44 eV all of them do, a spread of 0.27 eV. The first polarisation lies at 13° from c and the last at 13° from a, 89° apart.", "Up to 13 eV, the mean ε₂, smoothed, has a peak of 3.5 at 8.2 eV.", "Spin–orbit coupling, which is left out, narrows the least direct gap by 0.64 eV, and may move the onsets by as much.", "The remaining notes are on the crystal's structure and ground state.", "Learned potentials relaxed some other structures of this formula and put them higher, and DFT didn't calculate them, so one may still be lower."]}, "run_times": {"this_property": ["HSE06 single point with band energies (14 atoms, 30 k-points, bands at 4 k-points): 15 s on 16 vCPUs (AMD EPYC).", "r²SCAN single point with independent-particle optics, 2 runs (14 atoms, 75 k-points): 15 s (1 k-point for the optics, 26 empty bands) and 3.4 min (46 empty bands) on 4 vCPUs (AMD EPYC).", "Together these used 19 vCPU-minutes."]}}